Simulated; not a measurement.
{"formula": "LaMgAl3", "space_group": "I-4m2", "property": "Bader charges", "method": {"name": "r²SCAN, with Bader's analysis of the density", "program": "our DFT code", "known_error": "In our tests on over 100 crystals, our DFT code's and VASP's mean charges of an element differed by 0.01 e in the median, and by about 0.3 e at most, in perchlorates, where our DFT code's match a calculation with all the electrons."}, "notes": ["Sites are numbered by element in the order of the structure's list, and are given only where an element's atoms differ by 0.05 e or more.", "A Bader charge is not an oxidation state: in a salt it's usually smaller, and in an alloy it also counts how the atoms share the space.", "Our own script averages the atoms' charges, and gives any maximum of the density on a bond between two like atoms of a non-metal or metalloid to those atoms.", "Electrons between the atoms, as in an electride, count as an atom's unless the density has a maximum there."], "structure": {"cell": {"a": 4.422, "c": 11.474}, "sites": [["La", "2a", 0, 0, 0], ["Mg", "2c", 0, 0.5, 0.25], ["Al", "2d", 0, 0.5, 0.75], ["Al", "4e", 0, 0, 0.3894]], "relaxed_in": "r²SCAN", "starting_structure": "a calculated one from the Alexandria database"}, "values": {"mean_charges_e": {"La": 1.32, "Mg": 1.45, "Al": -0.92}, "charges_of_unlike_sites_e": {"Al1": -0.38, "Al2": -1.2}, "mean_basin_volumes_Å3": {"La": 25.1, "Mg": 7.0, "Al": 26.7}}, "ground_state": {"method": "r²SCAN", "program": "our DFT code", "energy_above_hull_meV_per_atom": 24, "magnetic_order": "none"}, "run_times": {"this_property": ["Our DFT code, r²SCAN single point with Bader charges (5 atoms, 864 k-points): 14 s on 4 vCPUs (AMD EPYC)."]}}